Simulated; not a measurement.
{"formula": "CuSn(PO4)2", "space_group": "P2_1/m", "property": "magnetic ground state among collinear orders", "method": {"name": "r²SCAN", "program": "dft", "known_error": "On insulators without a U in our tests, it told rightly whether a magnet has a net moment or is an antiferromagnet in 124 of 135, missed measured ordered moments by 0.4 μB on average, and gave an order to 9 of 22 that really have none. Its competing phases and elements may have used one too. Put on one zero, their energies agreed within 0.13 meV per atom in nine of ten, but about one magnetic run in fifty ended in another state."}, "notes": ["The moments are spins alone, and a site's is that within a sphere whose radius is about 0.4 of its atom's shortest bond.", "A label such as O2 counts that element's sites, in the structure's order.", "The values with spin–orbit coupling rest on a further run, with no atom moved and the spins started along c. All the others leave it out."], "caution": "Some of these results are doubtful; see the notes after them.", "values": {"magnetic_order": "antiferromagnetic", "kind_of_order_is_decided_in_this_method": true, "net_moment_μB_per_formula_unit": 0.0, "site_moments_μB": {"Cu": [0.71, -0.71], "O2": [0.06, -0.06], "O4": [0.05, -0.05], "O5": [0.03, -0.03]}, "with_spin_orbit": {"sizes_of_spin_moments_μB": {"Cu": 0.71}}, "without_it_on_the_same_k_points": {"sizes_of_spin_moments_μB": {"Cu": 0.71}}, "list_of_orders": [{"order": "the ground state's order (spins opposed in none of the Cu–Cu pairs at 4.90 Å, half at 5.16 Å and half at 6.67 Å)", "energy_meV_per_magnetic_atom": -9.6}, {"order": "spins opposed in all of the Cu–Cu pairs at 4.90 Å, half at 5.16 Å and half at 6.67 Å", "energy_meV_per_magnetic_atom": -9.6}, {"order": "spins opposed in none of the Cu–Cu pairs at 4.90 Å, all at 5.16 Å and none at 6.67 Å", "energy_meV_per_magnetic_atom": -6.4}, {"order": "spins opposed in none of the Cu–Cu pairs at 4.90 Å, all at 5.16 Å and all at 6.67 Å", "energy_meV_per_magnetic_atom": -6.4}, {"order": "parallel spins", "energy_meV_per_magnetic_atom": 0}]}, "structure": {"cell": {"a": 4.905, "b": 5.986, "c": 9.867, "beta": 92.96}, "sites": [["Cu", "2e", 0.1236, 0.25, 0.2072], ["Sn", "2e", 0.4368, 0.25, 0.7162], ["P", "2e", 0.6157, 0.25, 0.4052], ["P", "2e", 0.8953, 0.25, 0.9063], ["O", "2e", 0.1964, 0.25, 0.875], ["O", "2e", 0.3086, 0.25, 0.3791], ["O", "2e", 0.6826, 0.25, 0.5595], ["O", "2e", 0.8667, 0.25, 0.0572], ["O", "4f", 0.2676, 0.5548, 0.1673], ["O", "4f", 0.2481, 0.5428, 0.6585]], "relaxed_in": "r²SCAN", "starting_structure": "a calculated one from the Materials Project"}, "ground_state": {"method": "r²SCAN", "program": "dft", "energy_above_hull_meV_per_atom": 30}, "notes_on_the_results": {"notes": ["By their coarse meshes of k-points, the list's energies can be several meV off.", "Spins are parallel out to 4.90 Å, and opposed in half of the Cu–Cu pairs at 5.16 Å and in all at 5.99 Å. The spins form (010) layers 3.0 Å apart, two up and two down.", "This is the lowest state found from 11 collinear starts. The list's distances and energies, per Cu, are from rougher runs with fewer k-points, on the structure relaxed from parallel spins. With the full k-points, and relaxed only where that promised a gain, this state lies 9.6 meV per Cu below parallel spins. Relaxing this order promised next to no gain, so its structure is the one to which the parallel start relaxed. The list leaves out further states, from −6.4 up.", "Without a U, the gap in r²SCAN of a compound with moments on an open d shell can be several times too narrow."]}}